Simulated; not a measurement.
{"formula": "Ag3Mg2RuO6", "space_group": "C2/m", "property": "Mössbauer parameters", "of": {"nucleus": "99Ru"}, "method": {"name": "r²SCAN", "program": "dft", "known_error": "In our tests its isomer shifts missed 11 measured ones by 0.06 mm/s on average, of a range of 1.9."}, "notes": ["The parameters are for atoms at rest. Velocities are for the γ ray of 89.4 keV. The coupling is eQVzz, for the excited level's tabulated quadrupole moment Q of +231 mb (Stone, IAEA, INDC(NDS)-0833, 2021).", "The hyperfine field rests on the calculated magnetic order, leaves out its orbital and dipolar parts, which can be as large, and isn't given as a value. In our tests on two oxides, with parallel spins, it was 0.9 and 2.9 times the measured one.", "The isomer shift is against Ru metal, from the density at the nucleus by a straight line that is fitted to the measured shifts of 11 sites. Four of those are complex ions, which we calculated in salts of our own choice. We haven't compared this nucleus's calculated couplings with measured ones.", "The gradients are those of the magnetic state, whose order, uneven filling of the orbitals or slight distortion can give a site a gradient or an asymmetry that the structure's symmetry forbids.", "The gradient at Ru depends on how its open d shell is filled, which spin–orbit coupling, left out here, can change. In our tests on four salts of Fe with nearly degenerate d orbitals, the splittings were mostly 1.6 to 3 times too large.", "The remaining notes are on the crystal's structure and ground state.", "r²SCAN can choose the wrong magnetic order, or give one to a crystal that really has none."], "caution": "The crystal's structure or ground state is in some doubt; see the notes after the results.", "structure": {"cell": {"a": 5.283, "b": 8.993, "c": 6.422, "beta": 113.26}, "sites": [["Ag", "2a", 0, 0, 0], ["Ag", "4g", 0, 0.3306, 0], ["Mg", "4h", 0, 0.3341, 0.5], ["Ru", "2c", 0, 0, 0.5], ["O", "4i", 0.4003, 0, 0.6832], ["O", "8j", 0.0752, 0.1587, 0.3218]], "relaxed_in": "r²SCAN", "starting_structure": "a calculated one from the Alexandria database"}, "values": {"sites": {"Ru": {"isomer_shift_mm_per_s": 0.04, "quadrupole_coupling_mm_per_s": 0.23, "Vzz_1e21_V_per_m2": 3.03, "asymmetry": 0.65, "Vzz_axis": "at 55° to its shortest bond (to O)", "contact_hyperfine_field_T": null}}}, "ground_state": {"method": "r²SCAN", "program": "dft", "energy_above_hull_meV_per_atom": 24, "magnetic_order": "antiferromagnetic"}, "notes_on_the_results": {"notes": ["At Ru the calculation gives a contact hyperfine field of size 47.6 T.", "By Löwdin's projections, Ru's d orbitals hold 5.97 electrons, and dxy + dx²−y² − (dxz + dyz)/2 − dz² is 0.00, with z along the axis of Vzz. These counts move charge from anions to cations, so they compare only between sites with like neighbours, and to about 0.03 electron. A positive imbalance makes Vzz more positive, but uneven p orbitals, which aren't counted, often outweigh it.", "The remaining notes are on the crystal's structure and ground state.", "Started from a learned potential's guess instead, DFT relaxes the crystal into another form, with space group C2/m and 12.48 Å³ per atom, which is 98 meV per atom lower, and which the energy above the hull doesn't count.", "Without a U, the gap in r²SCAN of a compound with moments on an open d shell can be several times too narrow.", "The ground state leaves out spin–orbit coupling, which is strong on Ru, and can change or remove the moments, and with them the order and any gap."]}, "run_times": {"this_property": ["r²SCAN single point with electric field gradients (24 atoms, 147 k-points, spin-polarised): 18 s on 16 vCPUs (AMD EPYC).", "r²SCAN single point (24 atoms, 147 k-points, spin-polarised): 28 s on 16 vCPUs (AMD EPYC).", "Together these used 12 vCPU-minutes."]}}